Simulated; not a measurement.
{"formula": "Y2Ag6Al", "space_group": "P-3m1", "property": "orbital make-up of the electronic states", "method": {"name": "r²SCAN, with Löwdin's projections of the states", "program": "our DFT code", "known_error": "In our tests on 61 crystals, our DFT code and VASP agreed within 0.05 eV on a centre and 1 point on a share nine times in ten, but another choice of orbitals often changes a share by 10 to 60% of itself, and typically moves a centre by 0.1 eV, or by 0.3 for an early metal's d and 0.7 for a metal's p."}, "notes": ["Our DFT code projects the states on free atoms' orbitals, made orthogonal by Löwdin's method, and our own script averages over energy, so counts and shares are approximate.", "A shell's centre is the mean energy of the middle 80% of its filled states, over all its element's atoms, and its marks are the means around their 10% and 90% points. Its count includes its share of the bonds, so a formally empty shell has one too.", "Energies are from the Fermi level, and states are counted down to −12 eV, or −17 for Y 4d and Al 3p. A shell may have gaps between its marks, so its centre is a mean and needn't be a level. Weight in a distant band can pull a mark far out, and the centre too.", "Densities of states are of both spins, and are converged to about 5%, except beside narrow peaks and in dips. Those at the Fermi level are averaged over about 0.1 eV, so beside a steep edge they take in its tail.", "The rest of the states lies in shells that aren't named, such as most elements' outer s, or in no orbital, as between the atoms. Most metals' empty p shells aren't projected on, so their neighbours' counts and shares take in part of that weight.", "The d shell of Y is wide enough to take in part of the neighbours' states, so its weight in the filled states and at the Fermi level can be too high."], "structure": {"cell": {"a": 5.874, "c": 6.074}, "sites": [["Y", "2d", "1/3", "2/3", 0.1415], ["Ag", "6i", 0.175, 0.825, 0.6773], ["Al", "1a", 0, 0, 0]], "relaxed_in": "r²SCAN", "starting_structure": "a calculated one from the Alexandria database"}, "values": {"filled_shells": {"Y 4d": {"electrons_per_atom": 2.0, "centre_eV": -2.25, "lower_mark_eV": -5.8, "upper_mark_eV": -0.2}, "Ag 4d": {"electrons_per_atom": 9.8, "centre_eV": -5.19, "lower_mark_eV": -6.2, "upper_mark_eV": -4.0}, "Al 3p": {"electrons_per_atom": 2.8, "centre_eV": -2.83, "lower_mark_eV": -6.0, "upper_mark_eV": -0.6}}, "states_at_the_fermi_level_per_eV_per_atom": 0.42, "mean_states_per_eV_per_atom_in_ranges_from_the_fermi_level": {"−1.5 to 0 eV": 0.44, "−0.3 to 0 eV": 0.49, "0 to 0.3 eV": 0.45, "0 to 1.5 eV": 0.6}, "shares_at_the_fermi_level_percent": {"Y 4d": 44, "Al 3p": 11, "Ag 4d": 8, "the rest": 37}, "states_at_the_fermi_level_per_eV_per_atom_of_its_element": {"Y 4d": 0.83, "Ag 4d": 0.047, "Al 3p": 0.41}}, "ground_state": {"method": "r²SCAN", "program": "our DFT code", "energy_above_hull_meV_per_atom": 66, "magnetic_order": "none"}, "notes_on_the_results": {"notes": ["Within 1.5 eV of the Fermi level the density of states, per eV and atom and averaged over about 0.1 eV, is highest (0.81) at +0.95 eV. Within 1.5 eV of the Fermi level it is lowest (0.15) at −0.75 eV."]}, "run_times": {"this_property": ["Our DFT code, r²SCAN single point with density of states (9 atoms, 294 k-points, 1,859-point k-mesh for the density of states): 17 s on 16 vCPUs (AMD EPYC)."]}}